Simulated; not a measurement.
{"formula": "Ba7B4S13", "space_group": "C2/c", "property": "surface energy and band edges", "of": {"face": "(0 1 0)", "termination": "S, with 2 S at 0.25 Å beneath it as cut"}, "method": {"name": "r²SCAN+rVV10 on a slab, with HSE06 for the band edges that are marked so", "program": "dft", "known_error": "In our tests on ten faces, ionisation energies were on average 0.4 eV off in HSE06 and 0.8 in r²SCAN, and up to 1.1 and 1.7 too low (MgO), and seven faces' affinities 0.3 and 0.4 eV off on average, and up to 0.9 and 1.2; the surface energy is untested."}, "notes": ["The band edges are the crystal's own, and leave out the face's states in the gap.", "The cut breaks 9.7 Ba–S (3.05 to 3.26 Å) bonds per nm², for the two new faces together.", "The slab is bare and stoichiometric. A learned potential (PET-OMat) chose its cut and starting positions, from which r²SCAN+rVV10 relaxed it, with its middle held. A reconstruction may have been missed.", "The remaining notes are on the crystal's structure and ground state.", "The gap in r²SCAN+rVV10 is typically 20 to 30% too narrow, by our tests."], "values": {"surface_energy_J_per_m2": 0.37, "ionisation_energy_eV": 5.02, "electron_affinity_eV": 2.3, "ionisation_energy_hse06_eV": 5.39, "electron_affinity_hse06_eV": 2.0, "gap_at_face_eV": 2.35, "filled_surface_states_above_valence_top_eV": 0.37, "tensile_surface_stress_averaged_over_directions_N_per_m": 0.5, "outer_atoms_move_out_from_slab_middle_A": {"S": -0.04}}, "structure": {"cell": {"a": 10.143, "b": 23.911, "c": 10.147, "beta": 90.16}, "sites": [["Ba", "4e", 0, 0.0021, 0.25], ["Ba", "4e", 0, 0.5095, 0.25], ["Ba", "4e", 0, 0.832, 0.25], ["Ba", "8f", 0.1058, 0.3278, 0.0304], ["Ba", "8f", 0.2201, 0.1749, 0.356], ["B", "8f", 0.0992, 0.1167, 0.0676], ["B", "8f", 0.1801, 0.3881, 0.3498], ["S", "4e", 0, 0.7044, 0.25], ["S", "8f", 0.0448, 0.0818, 0.4986], ["S", "8f", 0.0979, 0.1941, 0.0614], ["S", "8f", 0.101, 0.4245, 0.4854], ["S", "8f", 0.1874, 0.3104, 0.347], ["S", "8f", 0.2345, 0.08, 0.1472], ["S", "8f", 0.2426, 0.4234, 0.2053]], "relaxed_in": "r²SCAN+rVV10", "starting_structure": "a measured one from the Crystallography Open Database", "slab": {"atoms": 96, "thickness_A": 23.9, "surface_cell": {"a": 10.15, "b": 10.14, "gamma": 90.2}}}, "ground_state": {"method": "r²SCAN+rVV10", "program": "dft", "energy_above_hull_meV_per_atom": 0, "magnetic_order": "none"}, "run_times": {"this_property": ["The learned potential PET-OMat, first guess at the structure, which DFT may not use (48 atoms): 19 s on 4 vCPUs (AMD EPYC).", "The learned potential PET-OMat, screening and relaxations of candidate slabs, 4 runs: from 2.2 min (at most 128 atoms, 1 face) to 9.5 min (at most 128 atoms, 10 faces) on 16 vCPUs (AMD EPYC), summing to 21 min.", "r²SCAN+rVV10 relaxation in a fixed cell, 8 runs (4 k-points, cell with vacuum): from 27 s (48 atoms, 5 steps) to 3.4 min (144 atoms, 6 steps) on 16 vCPUs (AMD EPYC), summing to 13 min.", "r²SCAN+rVV10 single point, 14 runs: from 11 s (48 atoms, 12 k-points) to 1.8 min (144 atoms, 4 k-points, cell with vacuum) on 16 vCPUs (AMD EPYC), summing to 10 min.", "r²SCAN+rVV10 single point with band energies, 6 runs: from 10 s (48 atoms, 6 k-points, bands at 1 k-point) to 4.3 min (144 atoms, 4 k-points, bands at 14 k-points, cell with vacuum) on 16 vCPUs (AMD EPYC), summing to 14 min.", "HSE06 single point with band energies (48 atoms, 6 k-points, bands at 2 k-points): 35 s on 32 vCPUs (AMD EPYC).", "HSE06 single point, 3 runs (cell with vacuum): from 78 s (48 atoms, 4 k-points) to 2.5 min (96 atoms, 2 k-points) on 16 vCPUs (AMD EPYC), summing to 6.2 min.", "Together these used 17 vCPU-hours.", "These runs were for 4 cuts of its faces together."]}}